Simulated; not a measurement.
{"series": "Core levels after adsorption of CO2 on the bare (100) faces of group IV", "what_changes": "the crystal", "about": "These values are gathered from the members' own records, and the series may have further members that aren't given here. A pair of members is compared in the methods that have both. The methods disagree on it if two put it in opposite orders, each by more than any stated margin, and it's otherwise too close to tell if one is within that margin. Signs are counted likewise. A percentage is null where the mean size is within the margin. Agreement between methods doesn't show that they're right.", "quantities": [{"quantity": "O 1s binding energy from the clean face's vacuum level, in eV", "methods_and_checks": ["Plane-wave PAW DFT in VASP 6.6.1, as the difference of total energies with and without a core hole, corrected on a surface for the hole's periodic images. Each functional takes the same structure, which r²SCAN+rVV10 in our DFT code relaxed, mostly from a learned potential's proposal. Each element's binding energies are tied to one measured line, so the functionals' agreement on their size shows little, and it's their changes between members that test them. The runs have a frozen core, and on our test molecules r²SCAN's 2p shifts of Al, Si, P and S were on average 6 to 7% larger than all-electron PySCF's, by up to 0.6 eV, and some metals' were off by as large a share or more. A small shift whose initial- and final-state parts nearly cancel can be off by a larger one. A member with unlike atoms of an element gives the sort that its note names. Unless the quantity names an element, that atom can be of another element from one member to the next, as the one that binds comes first. Outside metals each face has its own zero, its vacuum level, so a change of binding energy between faces includes that of their potentials, and spectra wouldn't show it as it stands. Members can differ in their site and coverage, and their own records have the known errors."], "members": [{"member": "bare Si(100), with buckled dimers (p(2×2))", "note": "1s of O in CO2, bonded to C, and to Si of the surface", "r²SCAN": 536.51, "HSE06": 536.43, "PBEsol": 536.58}, {"member": "bare Si₀.₅Ge₀.₅(100), with buckled dimers (p(2×2))", "note": "1s of O in CO2, bonded to C, and to Si of the surface", "r²SCAN": 536.54, "HSE06": 536.41, "PBEsol": 536.59}], "agreement": {"margin": 0.1, "all methods": {"on_each_member's_sign": {"agree": 2, "disagree": 0}, "on_each_pair's_order": {"agree": 0, "disagree": 0, "too_close_to_tell": 1}}, "HSE06 against r²SCAN": {"on_each_member's_sign": {"agree": 2, "disagree": 0}, "on_each_pair's_order": {"agree": 0, "disagree": 0, "too_close_to_tell": 1}, "mean_difference": -0.105, "mean_absolute_difference_as_percent_of_the_mean_size": 0.0, "mean_absolute_difference_in_changes_between_members_as_percent_of_their_mean_size": null}, "PBEsol against r²SCAN": {"on_each_member's_sign": {"agree": 2, "disagree": 0}, "on_each_pair's_order": {"agree": 0, "disagree": 0, "too_close_to_tell": 1}, "mean_difference": 0.06, "mean_absolute_difference_as_percent_of_the_mean_size": 0.0, "mean_absolute_difference_in_changes_between_members_as_percent_of_their_mean_size": null}}}, {"quantity": "shift from free CO2's O bonded to C, in eV", "methods_and_checks": ["Plane-wave PAW DFT in VASP 6.6.1, as the difference of total energies with and without a core hole, corrected on a surface for the hole's periodic images. Each functional takes the same structure, which r²SCAN+rVV10 in our DFT code relaxed, mostly from a learned potential's proposal. Each element's binding energies are tied to one measured line, so the functionals' agreement on their size shows little, and it's their changes between members that test them. The runs have a frozen core, and on our test molecules r²SCAN's 2p shifts of Al, Si, P and S were on average 6 to 7% larger than all-electron PySCF's, by up to 0.6 eV, and some metals' were off by as large a share or more. A small shift whose initial- and final-state parts nearly cancel can be off by a larger one. A member with unlike atoms of an element gives the sort that its note names. Unless the quantity names an element, that atom can be of another element from one member to the next, as the one that binds comes first. Outside metals each face has its own zero, its vacuum level, so a change of binding energy between faces includes that of their potentials, and spectra wouldn't show it as it stands. Members can differ in their site and coverage, and their own records have the known errors."], "members": [{"member": "bare Si(100), with buckled dimers (p(2×2))", "note": "1s of O in CO2, bonded to C, and to Si of the surface; counted from free CO2's O bonded to C", "r²SCAN": -4.93, "HSE06": -5.0, "PBEsol": -4.84}, {"member": "bare Si₀.₅Ge₀.₅(100), with buckled dimers (p(2×2))", "note": "1s of O in CO2, bonded to C, and to Si of the surface; counted from free CO2's O bonded to C", "r²SCAN": -4.91, "HSE06": -5.01, "PBEsol": -4.83}], "agreement": {"margin": 0.1, "all methods": {"on_each_member's_sign": {"agree": 2, "disagree": 0}, "on_each_pair's_order": {"agree": 0, "disagree": 0, "too_close_to_tell": 1}}, "HSE06 against r²SCAN": {"on_each_member's_sign": {"agree": 2, "disagree": 0}, "on_each_pair's_order": {"agree": 0, "disagree": 0, "too_close_to_tell": 1}, "mean_difference": -0.085, "mean_absolute_difference_as_percent_of_the_mean_size": 1.7, "mean_absolute_difference_in_changes_between_members_as_percent_of_their_mean_size": null}, "PBEsol against r²SCAN": {"on_each_member's_sign": {"agree": 2, "disagree": 0}, "on_each_pair's_order": {"agree": 0, "disagree": 0, "too_close_to_tell": 1}, "mean_difference": 0.085, "mean_absolute_difference_as_percent_of_the_mean_size": 1.7, "mean_absolute_difference_in_changes_between_members_as_percent_of_their_mean_size": null}}}, {"quantity": "C 1s binding energy from the clean face's vacuum level, in eV", "methods_and_checks": ["Plane-wave PAW DFT in VASP 6.6.1, as the difference of total energies with and without a core hole, corrected on a surface for the hole's periodic images. Each functional takes the same structure, which r²SCAN+rVV10 in our DFT code relaxed, mostly from a learned potential's proposal. Each element's binding energies are tied to one measured line, so the functionals' agreement on their size shows little, and it's their changes between members that test them. The runs have a frozen core, and on our test molecules r²SCAN's 2p shifts of Al, Si, P and S were on average 6 to 7% larger than all-electron PySCF's, by up to 0.6 eV, and some metals' were off by as large a share or more. A small shift whose initial- and final-state parts nearly cancel can be off by a larger one. A member with unlike atoms of an element gives the sort that its note names. Unless the quantity names an element, that atom can be of another element from one member to the next, as the one that binds comes first. Outside metals each face has its own zero, its vacuum level, so a change of binding energy between faces includes that of their potentials, and spectra wouldn't show it as it stands. Members can differ in their site and coverage, and their own records have the known errors."], "members": [{"member": "bare Si(100), with buckled dimers (p(2×2))", "note": "1s of C in CO2, bonded to 2 O, and to Si of the surface; its own record has a doubt. Its energy was slow to settle, probably as electrons drifted into a level that the hole pulls down, so every functional's value may include some or all of that transfer.", "r²SCAN": 292.15, "HSE06": 292.32, "PBEsol": 292.08}, {"member": "bare Si₀.₅Ge₀.₅(100), with buckled dimers (p(2×2))", "note": "1s of C in CO2, bonded to 2 O, and to Ge of the surface; its own record has a doubt. Its energy was slow to settle, probably as electrons drifted into a level that the hole pulls down, so every functional's value may include some or all of that transfer.", "r²SCAN": 292.01, "HSE06": 292.14, "PBEsol": 291.95}], "agreement": {"margin": 0.1, "all methods": {"on_each_member's_sign": {"agree": 2, "disagree": 0}, "on_each_pair's_order": {"agree": 1, "disagree": 0}}, "HSE06 against r²SCAN": {"on_each_member's_sign": {"agree": 2, "disagree": 0}, "on_each_pair's_order": {"agree": 1, "disagree": 0}, "mean_difference": 0.15, "mean_absolute_difference_as_percent_of_the_mean_size": 0.1, "mean_absolute_difference_in_changes_between_members_as_percent_of_their_mean_size": 28.6}, "PBEsol against r²SCAN": {"on_each_member's_sign": {"agree": 2, "disagree": 0}, "on_each_pair's_order": {"agree": 1, "disagree": 0}, "mean_difference": -0.065, "mean_absolute_difference_as_percent_of_the_mean_size": 0.0, "mean_absolute_difference_in_changes_between_members_as_percent_of_their_mean_size": 7.1}}}, {"quantity": "shift from free CO2's C bonded to 2 O, in eV", "methods_and_checks": ["Plane-wave PAW DFT in VASP 6.6.1, as the difference of total energies with and without a core hole, corrected on a surface for the hole's periodic images. Each functional takes the same structure, which r²SCAN+rVV10 in our DFT code relaxed, mostly from a learned potential's proposal. Each element's binding energies are tied to one measured line, so the functionals' agreement on their size shows little, and it's their changes between members that test them. The runs have a frozen core, and on our test molecules r²SCAN's 2p shifts of Al, Si, P and S were on average 6 to 7% larger than all-electron PySCF's, by up to 0.6 eV, and some metals' were off by as large a share or more. A small shift whose initial- and final-state parts nearly cancel can be off by a larger one. A member with unlike atoms of an element gives the sort that its note names. Unless the quantity names an element, that atom can be of another element from one member to the next, as the one that binds comes first. Outside metals each face has its own zero, its vacuum level, so a change of binding energy between faces includes that of their potentials, and spectra wouldn't show it as it stands. Members can differ in their site and coverage, and their own records have the known errors."], "members": [{"member": "bare Si(100), with buckled dimers (p(2×2))", "note": "1s of C in CO2, bonded to 2 O, and to Si of the surface; counted from free CO2's C bonded to 2 O; its own record has a doubt. Its energy was slow to settle, probably as electrons drifted into a level that the hole pulls down, so every functional's value may include some or all of that transfer.", "r²SCAN": -5.48, "HSE06": -5.59, "PBEsol": -5.3}, {"member": "bare Si₀.₅Ge₀.₅(100), with buckled dimers (p(2×2))", "note": "1s of C in CO2, bonded to 2 O, and to Ge of the surface; counted from free CO2's C bonded to 2 O; its own record has a doubt. Its energy was slow to settle, probably as electrons drifted into a level that the hole pulls down, so every functional's value may include some or all of that transfer.", "r²SCAN": -5.62, "HSE06": -5.77, "PBEsol": -5.43}], "agreement": {"margin": 0.1, "all methods": {"on_each_member's_sign": {"agree": 2, "disagree": 0}, "on_each_pair's_order": {"agree": 1, "disagree": 0}}, "HSE06 against r²SCAN": {"on_each_member's_sign": {"agree": 2, "disagree": 0}, "on_each_pair's_order": {"agree": 1, "disagree": 0}, "mean_difference": -0.13, "mean_absolute_difference_as_percent_of_the_mean_size": 2.3, "mean_absolute_difference_in_changes_between_members_as_percent_of_their_mean_size": 28.6}, "PBEsol against r²SCAN": {"on_each_member's_sign": {"agree": 2, "disagree": 0}, "on_each_pair's_order": {"agree": 1, "disagree": 0}, "mean_difference": 0.185, "mean_absolute_difference_as_percent_of_the_mean_size": 3.3, "mean_absolute_difference_in_changes_between_members_as_percent_of_their_mean_size": 7.1}}}, {"quantity": "shift from the substrate's own line, of a surface atom that the species has changed, in eV", "methods_and_checks": ["Plane-wave PAW DFT in VASP 6.6.1, as the difference of total energies with and without a core hole, corrected on a surface for the hole's periodic images. Each functional takes the same structure, which r²SCAN+rVV10 in our DFT code relaxed, mostly from a learned potential's proposal. Each element's binding energies are tied to one measured line, so the functionals' agreement on their size shows little, and it's their changes between members that test them. The runs have a frozen core, and on our test molecules r²SCAN's 2p shifts of Al, Si, P and S were on average 6 to 7% larger than all-electron PySCF's, by up to 0.6 eV, and some metals' were off by as large a share or more. A small shift whose initial- and final-state parts nearly cancel can be off by a larger one. A member with unlike atoms of an element gives the sort that its note names. Unless the quantity names an element, that atom can be of another element from one member to the next, as the one that binds comes first. Outside metals each face has its own zero, its vacuum level, so a change of binding energy between faces includes that of their potentials, and spectra wouldn't show it as it stands. Members can differ in their site and coverage, and their own records have the known errors."], "members": [{"member": "bare Si(100), with buckled dimers (p(2×2))", "note": "2p3/2 of surface Si bonded to 3 Si, and to O of the species", "r²SCAN": 0.48, "HSE06": 0.48, "PBEsol": 0.43}, {"member": "bare Si₀.₅Ge₀.₅(100), with buckled dimers (p(2×2))", "note": "3d5/2 of surface Ge bonded to 3 Si, and to C of the species", "r²SCAN": 0.05, "HSE06": 0.09, "PBEsol": 0.04}], "agreement": {"margin": 0.1, "all methods": {"on_each_member's_sign": {"agree": 1, "disagree": 0, "too_close_to_tell": 1}, "on_each_pair's_order": {"agree": 1, "disagree": 0}}, "HSE06 against r²SCAN": {"on_each_member's_sign": {"agree": 1, "disagree": 0, "too_close_to_tell": 1}, "on_each_pair's_order": {"agree": 1, "disagree": 0}, "mean_difference": 0.02, "mean_absolute_difference_as_percent_of_the_mean_size": 7.5, "mean_absolute_difference_in_changes_between_members_as_percent_of_their_mean_size": 9.3}, "PBEsol against r²SCAN": {"on_each_member's_sign": {"agree": 1, "disagree": 0, "too_close_to_tell": 1}, "on_each_pair's_order": {"agree": 1, "disagree": 0}, "mean_difference": -0.03, "mean_absolute_difference_as_percent_of_the_mean_size": 11.3, "mean_absolute_difference_in_changes_between_members_as_percent_of_their_mean_size": 9.3}}}]}